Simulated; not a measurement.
{"formula": "AgHg2I5", "space_group": "P1", "property": "Bader charges", "method": {"name": "r²SCAN+rVV10, with Bader's analysis of the density", "program": "our DFT code", "known_error": "In our tests on over 100 crystals, our DFT code's and VASP's mean charges of an element differed by 0.01 e in the median, and by about 0.3 e at most, in perchlorates, where our DFT code's match a calculation with all the electrons."}, "notes": ["Sites are numbered by element in the order of the structure's list, and are given only where an element's atoms differ by 0.05 e or more.", "A Bader charge is not an oxidation state: in a salt it's usually smaller, and in an alloy it also counts how the atoms share the space.", "Our own script averages the atoms' charges, and gives any maximum of the density on a bond between two like atoms of a non-metal or metalloid to those atoms.", "The values leave out spin–orbit coupling.", "The remaining notes are on the crystal's structure and ground state.", "r²SCAN+rVV10 puts Cu's and Ag's filled d levels too high, so such a compound's gap is typically 1 to 2 eV too narrow, and can close.", "With spin–orbit coupling a gap in r²SCAN+rVV10 is usually too narrow, so it needn't be nearer the real one than the gap without."], "caution": "The crystal's structure or ground state is in some doubt; see the notes after the results.", "values": {"mean_charges_e": {"Ag": 0.34, "Hg": 0.45, "I": -0.25}, "charges_of_unlike_sites_e": {"I1": -0.25, "I2": -0.31, "I3": -0.22, "I4": -0.21, "I5": -0.25}, "mean_basin_volumes_Å3": {"Ag": 24.7, "Hg": 26.6, "I": 46.1}}, "structure": {"cell": {"a": 7.032, "b": 6.985, "c": 7.895, "alpha": 69.1, "beta": 68.37, "gamma": 61.38}, "sites": [["Ag", "1a", 0, 0, 0], ["Hg", "1a", 0.0852, 0.4625, 0.599], ["Hg", "1a", 0.4507, 0.9143, 0.3343], ["I", "1a", 0.1033, 0.8665, 0.6345], ["I", "1a", 0.3589, 0.0794, 0.9837], ["I", "1a", 0.5167, 0.262, 0.4166], ["I", "1a", 0.7115, 0.4406, 0.8511], ["I", "1a", 0.9091, 0.6357, 0.2376]], "relaxed_in": "r²SCAN+rVV10", "starting_structure": "a calculated one from the Alexandria database"}, "ground_state": {"method": "r²SCAN+rVV10", "program": "our DFT code", "energy_above_hull_meV_per_atom": 36, "magnetic_order": "none"}, "notes_on_the_results": {"notes": ["The remaining notes are on the crystal's structure and ground state.", "The crystal's relaxation moved far from the starting structure."]}, "run_times": {"this_property": ["Our DFT code, r²SCAN+rVV10 single point with Bader charges (8 atoms, 144 k-points): 24 s on 16 vCPUs (Intel Xeon)."]}}